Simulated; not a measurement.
{"formula": "NbN", "space_group": "Fm-3m", "property": "plasma frequency and Fermi velocity", "method": {"name": "r²SCAN", "program": "The DFT code and BoltzTraP2 26.3.1", "known_error": "In our tests on 28 metals, its plasma frequencies missed the measured ones by 13% in the median and were mostly too high, most of all in the magnets Fe and FeSn, at 1.7 and 2.6 times the measured."}, "notes": ["BoltzTraP2 interpolated the bands from 286 irreducible k-points. The sums over the Fermi surface are at 300 K, without spin–orbit coupling. The plasma frequency is Drude's, unscreened. All electrons are taken to have one mean free path λ, which isn't calculated. Correlations that make electrons heavier are left out.", "The remaining notes are on the crystal's structure and ground state.", "A real form can lie above another if it is made at high pressure or temperature. DFT can also misrank two forms, as r²SCAN puts rutile above anatase, and hcp Co above bcc."], "caution": "The crystal's structure or ground state is in some doubt; see the notes after the results.", "structure": {"cell": {"a": 4.411}, "sites": [["Nb", "4a", 0, 0, 0], ["N", "4b", 0.5, 0.5, 0.5]], "relaxed_in": "r²SCAN", "starting_structure": "a measured one from the Crystallography Open Database"}, "values": {"plasma_frequency_eV": 9.72, "rms_fermi_velocity_1e5_m_per_s": 9.53, "resistivity_times_mean_free_path_1e-16_ohm_m2": 5.12}, "measured": ["Measured on NbN (Fm-3m): plasma energy 9.15 eV (film, Drude-Lorentz fit to a published dielectric function).", "Measured on NbN (Fm-3m): plasma energy 10.6 eV (film, ellipsometry)."], "ground_state": {"method": "r²SCAN", "program": "dft", "energy_above_hull_meV_per_atom": 231, "magnetic_order": "none"}, "notes_on_the_results": {"notes": ["The remaining notes are on the crystal's structure and ground state.", "The crystal lies 231 meV per atom above another structure of this formula, one built by analogy with a form of TaN, in space group P-62m.", "Another structure of this formula, one from the Materials Project in space group P-6m2, lies 225 meV per atom below the crystal."]}, "run_times": {"this_property": ["r²SCAN single point with band energies, 3 runs (2 atoms, 2,000 k-points): from 1 s (bands at 320 k-points) to 4 s (bands at 286 k-points) on 4 vCPUs (AMD EPYC), summing to 8 s.", "BoltzTraP2, band interpolation and Boltzmann transport, 2 runs (2 atoms, 5 bands): 9 s (120 irreducible k-points) and 9 s (286 irreducible k-points) on 4 vCPUs (Intel Xeon).", "Together these used 1.7 vCPU-minutes."]}}